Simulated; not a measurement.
{"formula": "SrNi2V2O8", "space_group": "I4_1cd", "property": "phonon spectrum", "method": {"name": "harmonic phonons by finite displacements in r²SCAN+U", "program": "The DFT code for the forces and phonopy 4.13 for the interpolation, with our own scripts for the force constants and sums", "known_error": "In our tests of r²SCAN on magnetic insulators, mostly with a U, the highest optical frequency at Γ, without any longitudinal shift, was typically 1% from the measured one and at worst 35% (17 crystals), and the entropy, which lacks the spins' part, up to 22% too low (4)."}, "notes": ["The force constants are from frozen waves at 4 distinct wavevectors, on a superlattice that is at least 16 Å across.", "The LO–TO splitting is from Born charges and ε∞ found by perturbation theory with PBEsol+U, on the crystal as relaxed in PBEsol+U, with a U of 6.2 eV on Ni and 2.4 eV on V, so the longitudinal modes and the highest frequency are less sure than the rest.", "The sums over the modes are given whether or not the crystal survives to each temperature, and leave out anharmonicity, thermal expansion and the spins' part.", "An instability between the calculated wavevectors could be missed, as could a weak one to a uniform strain.", "The Debye temperature is that of a Debye spectrum with the same mean frequency, and can lie far from the usual one, which rests on the sound waves.", "The dispersion's lines are in the reciprocal axes of the conventional cell, and run from Γ up to the wave that doubles the primitive cell. A point with * is interpolated, which is least sure for the lowest branches, and can make a real mode imaginary. At ζ = 0 the longitudinal modes have their shift for that direction. Only the lowest and the highest modes are listed, and … stands for the rest.", "Wavevectors q are in the reciprocal axes of the conventional cell. After ≡ comes the shortest equivalent one.", "The remaining notes are on the crystal's structure and ground state.", "In our tests on oxides of divalent Mn or Ni, the gap in r²SCAN with a U was mostly too narrow, by up to 1.8 eV.", "r²SCAN+U can choose the wrong magnetic order, or give one to a crystal that really has none."], "values": {"has_imaginary_modes": false, "highest_frequency_cm-1": 934, "optical_frequencies_at_gamma_cm-1": [53, 73, 74, 79, 79, 91, 93, 93, 103, 103, 111, 111, 113, 121, 129, 139, 142, 143, 143, 143, 147, 147, 154, 157, 157, 158, 158, 163, 164, 168, 173, 178, 179, 179, 185, 185, 187, 195, 195, 195, 202, 205, 208, 208, 209, 209, 217, 217, 220, 228, 230, 232, 232, 232, 233, 236, 236, 241, 249, 256, 256, 261, 261, 262, 270, 274, 274, 277, 284, 287, 287, 300, 302, 309, 315, 315, 318, 318, 321, 323, 334, 336, 348, 348, 356, 356, 356, 356, 368, 370, 376, 376, 376, 376, 390, 397, 397, 397, 398, 402, 402, 403, 406, 406, 409, 418, 419, 419, 426, 428, 436, 436, 440, 442, 442, 443, 445, 448, 459, 459, 474, 749, 757, 762, 762, 762, 763, 771, 771, 774, 785, 788, 793, 793, 802, 802, 802, 802, 834, 834, 838, 838, 838, 841, 845, 879, 886, 886, 889, 889, 892, 907, 934], "frequencies_at_zone_boundary_cm-1": {"q = (1/2, 1/2, 0)": [49, 49, 69, 69, 79, 79, 86, 86, 92, 92, 103, 103, 104, 104, 116, 116, 120, 120, 126, 126, 140, 140, 147, 147, 152, 152, 156, 156, 159, 159, 161, 161, 168, 168, 173, 173, 184, 184, 189, 189, 190, 190, 196, 196, 201, 201, 209, 209, 216, 216, 220, 220, 224, 224, 233, 233, 234, 234, 246, 246, 250, 250, 257, 257, 262, 262, 268, 268, 277, 277, 285, 285, 293, 293, 299, 299, 314, 314, 319, 319, 322, 322, 323, 323, 336, 336, 347, 347, 358, 358, 366, 366, 374, 374, 382, 382, 385, 385, 388, 388, 396, 396, 399, 399, 408, 408, 416, 416, 421, 421, 426, 426, 432, 432, 438, 438, 440, 440, 443, 443, 445, 445, 466, 466, 754, 754, 763, 763, 770, 770, 777, 777, 780, 780, 794, 794, 797, 797, 803, 803, 833, 833, 837, 837, 844, 844, 855, 855, 880, 880, 884, 884, 908, 908, 924, 924], "q = (1/2, 0, 1/2)": [66, 66, 70, 70, 81, 81, 88, 88, 98, 98, 100, 100, 105, 105, 111, 111, 118, 118, 125, 125, 132, 132, 145, 145, 147, 147, 150, 150, 156, 156, 158, 158, 172, 172, 175, 175, 185, 185, 188, 188, 196, 196, 198, 198, 206, 206, 211, 211, 217, 217, 221, 221, 232, 232, 234, 234, 240, 240, 245, 245, 249, 249, 254, 254, 261, 261, 266, 266, 269, 269, 275, 275, 285, 285, 288, 288, 314, 314, 315, 315, 330, 330, 338, 338, 344, 344, 349, 349, 357, 357, 362, 362, 370, 370, 377, 377, 383, 383, 390, 390, 392, 392, 398, 398, 405, 405, 409, 409, 422, 422, 427, 427, 430, 430, 433, 433, 440, 440, 451, 451, 461, 461, 466, 466, 760, 760, 763, 763, 769, 769, 773, 773, 778, 778, 790, 790, 795, 795, 808, 808, 831, 831, 837, 837, 844, 844, 856, 856, 878, 878, 892, 892, 902, 902, 920, 920], "q = (0, 0, 1) ≡ (1, 0, 0)": [68, 68, 69, 69, 75, 75, 83, 83, 90, 90, 99, 99, 106, 106, 116, 116, 127, 127, 131, 131, 134, 134, 143, 143, 149, 149, 156, 156, 159, 159, 166, 166, 179, 179, 184, 184, 184, 184, 188, 188, 190, 190, 195, 195, 201, 201, 209, 209, 215, 215, 226, 226, 230, 230, 230, 230, 234, 234, 238, 238, 240, 240, 256, 256, 258, 258, 274, 274, 278, 278, 284, 284, 289, 289, 291, 291, 311, 311, 317, 317, 330, 330, 335, 335, 339, 339, 345, 345, 349, 349, 363, 363, 378, 378, 378, 378, 381, 381, 386, 386, 390, 390, 406, 406, 408, 408, 410, 410, 422, 422, 430, 430, 430, 430, 436, 436, 439, 439, 446, 446, 447, 447, 458, 458, 754, 754, 765, 765, 770, 770, 774, 774, 792, 792, 794, 794, 799, 799, 808, 808, 832, 832, 844, 844, 848, 848, 849, 849, 870, 870, 892, 892, 909, 909, 915, 915]}, "dispersion_cm-1": {"(ζ, 0, 0)": {"ζ = 0": [0, 0, 0, 53, 73, 74, 79, 81, 91, 93, 96, 103, 109, 111, 113, 114, 121, "…", 889, 892, 907, 916, 934], "ζ = 1/2*": [43, 44, 66, 66, 78, 80, 84, 86, 90, 91, 95, 102, 104, 108, 110, "…", 893, 897, 911, 917, 926], "ζ = 1": [68, 68, 69, 69, 75, 75, 83, 83, 90, 90, 99, 99, 106, 106, 116, 116, 127, 127, 131, 131, 134, 134, 143, 143, 149, 149, 156, 156, 159, 159, "…", 849, 849, 870, 870, 892, 892, 909, 909, 915, 915]}, "(ζ, ζ, 0)": {"ζ = 0": [0, 0, 0, 53, 73, 74, 79, 81, 91, 93, 96, 103, 109, 111, 113, 114, 121, "…", 889, 892, 907, 916, 934], "ζ = 1/4*": [31, 31, 57, 59, 74, 78, 80, 86, 91, 91, 97, 101, 105, 110, 114, "…", 886, 897, 909, 919, 931], "ζ = 1/2": [49, 49, 69, 69, 79, 79, 86, 86, 92, 92, 103, 103, 104, 104, 116, 116, 120, 120, 126, 126, 140, 140, 147, 147, 152, 152, 156, 156, 159, 159, "…", 855, 855, 880, 880, 884, 884, 908, 908, 924, 924]}, "(0, 0, ζ)": {"ζ = 0": [0, 0, 0, 68, 73, 74, 79, 79, 91, 93, 93, 103, 103, 111, 111, 113, 127, 129, 139, 142, 143, 143, "…", 889, 889, 892, 897, 907, 934], "ζ = 1/2*": [60, 60, 75, 76, 76, 84, 89, 90, 98, 98, 101, 103, 103, 111, 111, 111, 116, 120, 124, 124, 125, "…", 896, 897, 899, 901, 901, 928], "ζ = 1": [68, 68, 69, 69, 75, 75, 83, 83, 90, 90, 99, 99, 106, 106, 116, 116, 127, 127, 131, 131, 134, 134, 143, 143, 149, 149, 156, 156, 159, 159, "…", 849, 849, 870, 870, 892, 892, 909, 909, 915, 915]}}, "density_of_states": {"bin_width_cm-1": 50, "percent_of_modes": [0, 7, 9, 12, 12, 9, 8, 10, 11, 3, 0, 0, 0, 0, 0, 9, 5, 4, 2]}, "mean_frequency_cm-1": 378, "mean_frequency_by_element_cm-1": {"Sr": 105, "Ni": 220, "V": 420, "O": 441}, "debye_temperature_of_the_mean_frequency_K": 725, "widest_gap_cm-1": 275, "branch_groups": [{"branches": 124, "range_cm-1": [0, 474], "kinetic_energy_percent": {"O": 58, "Ni": 19, "V": 13}}, {"branches": 16, "range_cm-1": [749, 809], "kinetic_energy_percent": {"O": 68, "V": 31}}, {"branches": 16, "range_cm-1": [822, 934], "kinetic_energy_percent": {"O": 83, "V": 17}}], "zero_point_energy_meV_per_atom": 70.3, "vibrational_free_energy_meV_per_atom": {"50 K": 70, "100 K": 69, "200 K": 59, "298 K": 43, "600 K": -43, "1000 K": -212}, "vibrational_entropy_J_per_K_mol_atoms": {"50 K": 1.2, "100 K": 4.8, "200 K": 12.8, "298 K": 19.6, "600 K": 34.3, "1000 K": 46.3}, "isochoric_heat_capacity_J_per_K_mol_atoms": {"50 K": 2.8, "100 K": 8.1, "200 K": 15.1, "298 K": 18.7, "600 K": 22.8, "1000 K": 24.1}, "isochoric_specific_heat_at_298_K_J_per_g_K": 0.558, "mean_on_site_force_constant_N_per_m": {"Sr": 70, "Ni": 195, "V": 778, "O": 239}, "rms_displacement_along_one_axis_at_298_K_Å": {"Sr": 0.104, "Ni": 0.071, "V": 0.068, "O": 0.089}, "rms_displacement_along_one_axis_at_0_K_Å": {"Sr": 0.046, "Ni": 0.04, "V": 0.037, "O": 0.058}, "rms_displacement_by_axis_at_298_K_Å": {"Sr": {"c": 0.111, "perpendicular to c": 0.1}, "Ni": {"c": 0.067, "perpendicular to c": 0.073}, "V": {"c": 0.07, "perpendicular to c": 0.066}, "O": {"c": 0.09, "perpendicular to c": 0.089}}}, "structure": {"cell": {"a": 12.179, "c": 8.335}, "sites": [["Sr", "8a", 0, 0, 0], ["Ni", "16b", 0.1666, 0.17, 0.2809], ["V", "16b", 0.0797, 0.2592, 0.9097], ["O", "16b", 0.0037, 0.3521, 0.5035], ["O", "16b", 0.0015, 0.171, 0.3088], ["O", "16b", 0.1605, 0.3314, 0.7741], ["O", "16b", 0.1573, 0.1795, 0.0401]], "relaxed_in": "r²SCAN+U (U = 2.4 eV on Ni and 1 eV on V)", "starting_structure": "a measured one from the Crystallography Open Database"}, "ground_state": {"method": "r²SCAN+U", "program": "dft", "energy_above_hull_meV_per_atom": 0, "magnetic_order": "antiferromagnetic"}, "notes_on_the_results": {"notes": ["The optical frequencies at Γ are without the shift of the longitudinal modes, which takes none above the highest.", "The zone's boundary is listed only where a wave doubles the cell. The softest mode there has 59% of its kinetic energy on Sr, 17% on O, 13% on V and 11% on Ni. Sr moves furthest.", "The forces are those of its calculated antiferromagnetic order at 0 K."]}, "run_times": {"this_property": ["r²SCAN+U single point, 41 runs (52 atoms, 32 k-points, spin-polarised): 2.4 to 9.3 min each on 4 vCPUs, summing to 3.5 h.", "r²SCAN+U single point, 40 runs (spin-polarised): from 5 s (52 atoms, 32 k-points) to 9 s (104 atoms, 16 k-points) on one H100 GPU, summing to 5.6 min.", "r²SCAN+U single point, 99 runs (104 atoms, 16 k-points, spin-polarised): 1.8 to 6.7 min each on 16 vCPUs, summing to 5.3 h.", "PBEsol+U single point, 2 runs (52 atoms, spin-polarised): 26 s (3×3×3 k-mesh) and 62 s (81 k-points) on 16 vCPUs (AMD EPYC).", "PBEsol+U relaxation (52 atoms, 3×3×3 k-mesh, spin-polarised, 5 steps): 49 s on 16 vCPUs (AMD EPYC).", "PBEsol+U single point with band energies, 3 runs (52 atoms, 81 k-points, spin-polarised): from 60 s (bands at 14 k-points) to 1.7 min (bands at 26 k-points) on 16 vCPUs (AMD EPYC), summing to 4.3 min.", "PBEsol+U DFPT permittivity and Born charges with their ground state (52 atoms, 3×3×3 k-mesh, further k-points of its own for the field's response, spin-polarised): 11 s on one H100 GPU.", "phonopy, phonon spectrum and thermal properties from given force constants (52 atoms): 18 s on 4 vCPUs (AMD EPYC).", "phonopy, phonon density of states from given force constants (52 atoms): 14 s on 4 vCPUs (Intel Xeon).", "phonopy, phonon dispersion from given force constants (52 atoms): 3 s on 4 vCPUs (AMD EPYC).", "Together these used 101 vCPU-hours and 5.8 min of an H100."]}}